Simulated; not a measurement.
{"formula": "Ba2Mg3F10", "space_group": "C2/m", "property": "point defect", "of": {"defect": "F vacancy", "site": ["F", "4i", 0.2634, 0, 0.7195]}, "method": {"name": "DD-RSH-CAM supercell at one k-point, with the atoms held where r²SCAN left them after a search in PBEsol, and corrected for its size", "program": "VASP 6.6.1, with our DFT code for the band gap and the permittivities, and pydefect 0.10.1 for the correction", "known_error": "Seven anion vacancies' levels were 0.2 eV from measured ones on average."}, "notes": ["Charges from +1 to −1 were calculated, in a supercell of 60 atoms whose images lie 9.7 Å apart. There, at one mean-value k-point, away from Γ, VASP relaxed seven defect structures with PBEsol, and then, with r²SCAN, the best at each charge that the defect held. A relaxation stops, often at its first step in the second functional, once it is predicted to gain under 4 meV more in the first or 8 meV in the second, and that gain is counted. One that runs out of steps may have up to 50 meV left. The size correction (after Kumagai and Oba) uses a static permittivity of 8.7 to 11.4 by axis. Of three sites it is on the one that is lowest at a charge of +1, by 0.26 and 1.05 eV in PBEsol. Its other charges were started only there, and on another site its levels may differ. Of the eight sites that F has, only three were calculated.", "In our tests on seven alkali halides, DD-RSH-CAM's gap was within 0.45 eV of the measured one in five, and 0.8 and 1.3 eV too wide in the two fluorides. So this gap may be too wide, and levels may lie nearer one edge or both than is given.", "The remaining notes are on the crystal's structure and ground state.", "The gap of a halide in r²SCAN is typically 25 to 35% too narrow, by our tests."], "values": {"host_band_gap_eV": 13.41, "stable_charges": [1, 0, -1], "transition_levels": [{"charges": "+1/0", "above_valence_band_eV": 10.15, "below_conduction_band_eV": 3.26}, {"charges": "0/-1", "above_valence_band_eV": 11.17, "below_conduction_band_eV": 2.23}]}, "structure": {"cell": {"a": 18.487, "b": 5.931, "c": 7.783, "beta": 112}, "sites": [["Ba", "4i", 0.1143, 0, 0.7203], ["Ba", "4i", 0.2172, 0, 0.3154], ["Mg", "4g", 0, 0.2465, 0], ["Mg", "4i", 0.3227, 0, 0.984], ["Mg", "4i", 0.4262, 0, 0.5456], ["F", "4e", 0.25, 0.25, 0], ["F", "4h", 0, 0.2805, 0.5], ["F", "4i", 0.0168, 0, 0.1801], ["F", "4i", 0.2634, 0, 0.7195], ["F", "4i", 0.3664, 0, 0.2566], ["F", "4i", 0.4781, 0, 0.8179], ["F", "8j", 0.1107, 0.2473, 0.0263], ["F", "8j", 0.148, 0.262, 0.4736]], "relaxed_in": "r²SCAN", "starting_structure": "a calculated one from the Materials Project"}, "ground_state": {"method": "r²SCAN", "program": "our DFT code", "energy_above_hull_meV_per_atom": 0, "magnetic_order": "none"}, "notes_on_the_results": {"notes": ["VASP then ran DD-RSH-CAM on three of the defect's structures and on the perfect cell, with the atoms held. Those are the states that were stable in r²SCAN or might become so, and the hybrid hasn't tested any other charge. The valence-band top is the perfect cell's highest level, moved by r²SCAN's step from its k-point to the true top, and the gap of 13.4 eV is DD-RSH-CAM's by our DFT code. DD-RSH-CAM's share of exact exchange falls from 100% at short range to 45% at long range, which is the inverse of the crystal's electronic permittivity, and is half way between at 0.3 Å.", "As the Fermi level rises through the gap, the defect's charge goes from +1 to 0, then −1. (+1/0) lies 10.15 eV above the valence-band top and 3.26 eV below the conduction-band bottom. (0/−1) lies 11.17 eV above the valence-band top and 2.23 eV below the conduction-band bottom.", "Counting from the valence-band top, the study from r²SCAN's energies, in HSE06's gap of 9.5 eV, has (+1/0) at 7.29 eV; (0/−1) at 8.37 eV. That puts (+1/0) 2.19 eV and (0/−1) 1.11 eV below HSE06's conduction-band bottom.", "At a charge of +1, its nearest Mg (at first 1.94 Å away) moves about 0.15 Å outwards. At a charge of 0, with one unpaired electron and 60% of the atoms' spin on one Mg and three Ba, its nearest Mg (at first 1.94 Å away) moves by under 0.05 Å on average. At a charge of −1, its nearest Mg (at first 1.94 Å away) moves about 0.15 Å inwards."]}, "run_times": {"this_property": ["Our DFT code, r²SCAN DFPT permittivity and Born charges with their ground state (30 atoms, 24 k-points, further k-points of its own for the field's response): 4 s on one H100 GPU.", "Our DFT code, RPA@r²SCAN dielectric matrix at one q-point with its ground state (30 atoms, 3 k-points, 1,651 empty bands, 150 eV screening cutoff): 61 s on 16 vCPUs (AMD EPYC).", "Our DFT code, DD-RSH-CAM single point (30 atoms, 16 k-points): 1.8 min on 16 vCPUs (AMD EPYC).", "Our DFT code, DD-RSH-CAM's screened stand-in single point with band energies (30 atoms, 16 k-points, bands at 1 k-point): 2.2 min on 16 vCPUs (AMD EPYC).", "Our DFT code, r²SCAN single point (30 atoms, 24 k-points): 8 s on 16 vCPUs (Intel Xeon).", "Our DFT code, HSE06 single point with band energies (30 atoms, 16 k-points, bands at 1 k-point): 2.1 min on 16 vCPUs (AMD EPYC).", "Our DFT code, r²SCAN single point with band energies (30 atoms, 48 k-points, bands at 4 k-points): 13 s on 16 vCPUs (AMD EPYC).", "Our DFT code, r²SCAN DFPT Γ-point phonons, permittivity and Born charges with their ground state (30 atoms, 24 k-points, further k-points of its own for the field's response): 5 s on one H100 GPU.", "pydefect, finite-size charge corrections, 8 runs: 2 to 3 s each on 4 vCPUs, summing to 18 s.", "Its runs, timed or not, include those on the perfect crystal, and the semilocal search for the defect's structures."]}}